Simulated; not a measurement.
{"formula": "Pu2Br3F2", "space_group": "C2/m", "property": "refractive index and optical absorption", "method": {"name": "r²SCAN+rVV10 by independent particles, moved to HSE06's gap, without excitons, local fields, phonons or spin–orbit coupling", "program": "dft"}, "notes": ["Coordinates of k are in the reciprocal axes of the conventional cell.", "The remaining notes are on the crystal's structure and ground state.", "A partly filled 5f shell has several states in r²SCAN, and a calculation can end in one that is up to 0.1 eV per atom above the lowest, with another gap and another ranking of the magnetic orders.", "r²SCAN puts the filled 5f levels of plutonium too high and the empty ones too low, so the real gap may be much wider than r²SCAN's, as it was by 1.5 to 2 eV in our tests of three dioxides.", "The ground state's two gaps alone don't show whether spin–orbit coupling has inverted the bands.", "r²SCAN+rVV10 can choose the wrong magnetic order, or give one to a crystal that really has none."], "caution": "Some of these results are doubtful; see the notes after them.", "structure": {"cell": {"a": 13.436, "b": 4.061, "c": 6.584, "beta": 98.17}, "sites": [["Pu", "4i", 0.3286, 0, 0.7989], ["Br", "2a", 0, 0, 0], ["Br", "4i", 0.1326, 0, 0.5261], ["F", "4i", 0.2479, 0, 0.1133]], "relaxed_in": "r²SCAN+rVV10", "starting_structure": "a calculated one from the Alexandria database"}, "values": {"refractive_index_at_589_nm": null, "onset_of_direct_absorption_at_1_per_μm_eV": null}, "ground_state": {"method": "r²SCAN+rVV10", "program": "dft", "energy_above_hull_meV_per_atom": 32, "magnetic_order": "ferromagnetic", "kind_of_order_is_decided_in_this_method": false}, "notes_on_the_results": {"notes": ["The unshifted direct gap is under 0.15 eV. The dipoles grow as one over that gap, and a shift doesn't shrink them, so the absorption near the edge can be far too high. So none of the figures in these notes is given as a value.", "Optical spectrum by independent particles, in the DFT code with r²SCAN+rVV10, without excitons, local fields, phonons or spin–orbit coupling. Every transition is moved up by 0.22 eV, which makes the least direct gap 0.37 eV, as in HSE06. That is also its band gap, to within 0.02 eV.", "The transition across r²SCAN+rVV10's least direct gap, at the zone-boundary point k = (1, 0, 0), is weak: its Kane energy 2|p|²/m is 0.03 eV, as a mean over polarisations. No transition at that point up to 3.0 eV higher has a mean Kane energy of 1 eV. But absorption is strong just above that gap, from transitions at other k-points, so this one doesn't describe the edge, which is given no Kane energy.", "Averaged over polarisations, absorption reaches 1 per μm (10⁴ cm⁻¹) at 0.37 eV, which is 0.01 eV above the band gap of 0.36 eV, and 10 per μm at 0.40 eV. At 589 nm (2.10 eV) it is 4.1 per μm.", "The polarisations' onsets lie close together: their spread, from where one reaches 1 per μm to where all do, is 0.07 eV.", "Up to 7 eV, the mean ε₂, smoothed by 0.1 eV, has peaks of 20 at 0.5 eV, 0.74 at 2.2 eV and 1.3 at 3.3 eV.", "With the ions held, the mean permittivity is 12.28 in the static limit, for a long-wave index of 3.50 and a birefringence of 3.165. At 589 nm the mean refractive index is 2.06 (1.85 at 43° from b, 2.12 at 46° from c and 2.20 at 34° from a), with a birefringence of 0.346. That photon's energy lies above the direct gap, so the index there is the real part of a complex one, and can change fast with the wavelength. The mean index rises by 0.0929 from 656 to 486 nm, for an Abbe number of 11.4, which doesn't count, since the crystal absorbs at or near those wavelengths.", "Sunlight (AM1.5G) offers 67.4 mA/cm² above the band gap of 0.36 eV, of which a film 500 nm thick on a mirror, with no reflection at its front, absorbs 57.8. With only the radiative loss of a perfect absorber with that gap, the film's efficiency would be 6.4%.", "The shift exceeds the gap that it corrects, so the strength of the absorption near the edge is uncertain. In a magnet one shift for all transitions is crude, and those within an ion's own shell, which colour many such crystals, are missing. Its magnetic order, with its orbitals, has less symmetry than the given structure, and so adds to any difference between polarisations. Domains, or warmth, would average that part out. With Pu, spin–orbit coupling could lower the edge by anything from almost nothing to about 1.2 eV, and no value from this spectrum is corrected for that. If p, d or f levels of Pu form a band edge, spin–orbit coupling mixes them, which can brighten a weak or forbidden transition, though not one that parity forbids. r²SCAN+rVV10 misplaces the f levels of Pu, so the transitions from or to them are unreliable.", "The remaining notes are on the crystal's structure and ground state.", "The ground state's moments on plutonium are the spins alone, without the orbital moments that spin–orbit coupling brings. The real moments on plutonium, and their order, may be quite different, or they may vanish.", "The magnetic order is undecided, since an order that lay near or below parallel spins in rougher runs has no final run on this structure.", "A distortion to a lower symmetry strains the crystal by up to 0.8% and shifts atoms by up to 0.06 Å, which is averaged out in the structure that is given."], "on_the_method": {"known_error": "Our tests don't cover a spectrum that fails its checks."}}, "run_times": {"this_property": ["HSE06 single point with band energies, 3 runs (7 atoms, 45 k-points, spin-polarised): from 7.0 min to 8.4 min (both of those: bands at 9 k-points) on 16 vCPUs (Intel Xeon), summing to 24 min.", "PBEsol+U single point, 2 runs (7 atoms, 16 k-points, spin-polarised): 16 s to 2.1 min each on 4 vCPUs (Intel Xeon).", "PBEsol+U search for the lowest filling of the orbitals (7 atoms, 16 k-points, spin-polarised, light settings): 1.8 min on 4 vCPUs (Intel Xeon).", "r²SCAN+rVV10 single point with independent-particle optics, 2 runs (7 atoms, 240 k-points, spin-polarised): 2.3 min (1 k-point for the optics, 34 empty bands) and 10 min (57 empty bands, k·p interpolation between the k-points) on 16 vCPUs (Intel Xeon).", "Together these used 9.9 vCPU-hours."]}}